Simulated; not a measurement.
{"property": "migration barrier, by several methods", "host": "Y3Al5O12", "host_structure": "garnet", "defect": "interstitial N", "charge": -1, "unpaired_electrons": 0, "definition": "The highest point of the lowest path that was found on which the guest can travel without end in at least one direction, counted from the defect's lowest form (a form is a relaxed local minimum), at a fixed charge and spin. As for diffusion in equilibrium, the path needn't pass through that form, though a guest that starts there has to get out of it first. The guest may take a host atom's site while that atom stays beside it (within 3.3 Å for the lowest form, unless the path has a lower one, and about 4.7 Å on the way, or 0.3 Å more in the larger cell). It leaves out the energy to form the defect, and any trapping at others. That path is r²SCAN's, for travel along [1 1 -1]. A rough first look in r²SCAN tried the charges +3, +1, −1 and −3. This one was taken as the lowest of those over part of the gap. It needn't be the stable one at a given Fermi level.", "in_every_method": "The structures are r²SCAN's, in fixed supercells on the host's r²SCAN lattice, and the other methods' values are at those. A method shares the doubts of those that it builds on. There is no zero-point, thermal or spin–orbit term, and the two functionals have no added dispersion term. The values are for supercells with no spin polarisation, and a state with opposite moments on two parts of the defect can be lower. A charged cell has a uniform background, and no correction, which would nearly cancel in a barrier.", "check_against_measurements": "The only measured barriers of interstitials in oxides were of H, Li and He in TiO₂, SnO₂ and In₂O₃. The methods agreed far better with each other than with those. The search can miss a lower form or path, which no later method would mend, and a measured barrier can include trapping or be along a harder direction.", "methods": [{"method": "r²SCAN", "program": "dft", "how": "Plane-wave PAW DFT, on the host's r²SCAN lattice, with the supercell fixed and all atoms free. Forms were relaxed from many starts and joined by climbing-image elastic bands, in r²SCAN at 420 eV, in 80 sites with one mean-value k-point. The search then went on from its low forms and hops in 320 sites with the Γ point. In all it took 123 relaxations and 84 bands in r²SCAN. r²SCAN's barrier is from single points on the deciding structures, at 520 eV with one mean-value k-point. Those runs were made earlier, and aren't among the times below.", "known_error": "It missed 5 measured barriers in oxides by 0.42 eV on average (at worst 1.16 too low).", "barrier_eV": 0.96}, {"method": "HSE06", "program": "dft", "how": "r²SCAN's value, plus the change from r²SCAN to HSE06 in self-consistent single points, in 80 sites at 520 eV with one mean-value k-point.", "known_error": "It missed 5 measured barriers in oxides by 0.44 eV on average (at worst 1.17 too low).", "barrier_eV": 1.06}, {"method": "RPA+ on r²SCAN's orbitals", "program": "dft", "how": "r²SCAN's value, plus the change from r²SCAN to exact exchange with random-phase correlation and a local short-range correction, evaluated once on r²SCAN's orbitals. That is for the whole cell of 80 sites at 500 eV, without the cores' correlation, at the one k-point (½, ½, 0).", "known_error": "It missed 5 measured barriers in oxides by 0.47 eV on average (at worst 1.16 too low). Another k-point moved its change by up to 0.24 eV in a test with a small gap, and by 0.03 or less in four others.", "barrier_eV": 0.98, "each_run_with_its_scf": ["8.4 minutes on 32 vCPUs, with 16 GiB", "10.0 minutes on 32 vCPUs, with 16 GiB"]}, {"method": "RPA+ on HSE06's orbitals", "program": "dft", "how": "HSE06's value, plus the change from HSE06 to exact exchange with random-phase correlation and a local short-range correction, evaluated once on HSE06's orbitals. That is for the whole cell of 80 sites at 500 eV, without the cores' correlation, at the one k-point (½, ½, 0).", "known_error": "It missed 5 measured barriers in oxides by 0.47 eV on average (at worst 1.16 too low). Other k-points moved its change by up to 0.05 eV in five hops in Si and Ge.", "barrier_eV": 0.98, "each_run_with_its_scf": ["11.8 minutes on 32 vCPUs, with 24 GiB", "11.0 minutes on 32 vCPUs, with 25 GiB"]}, {"method": "CCSD(T) embedded in RPA+", "program": "dft", "how": "The value in RPA+ on HSE06's orbitals, plus the change when coupled cluster with singles, doubles and perturbative triples replaces it for 62 electrons on and around 1 N, 6 O, 3 Al and 1 Y, in the same cell and at the same k-point. It keeps about 8 to 11 virtual natural orbitals for each occupied one, with an MP2 correction for more. The rest of the crystal stays in RPA+.", "known_error": "It missed 5 measured barriers in oxides by 0.46 eV on average (at worst 1.13 too low). A larger region or more virtual orbitals moved it by up to 0.03 eV in five simple closed-shell hops.", "barrier_eV": 1.01, "each_run_with_its_scf_and_rpa": ["41.4 minutes on 32 vCPUs, with 42 GiB", "33.9 minutes on 32 vCPUs, with 42 GiB"]}], "warnings_in_those_runs": {"correlation_precision": "With these settings, the correlated method runs partly below double precision."}, "structures": {"about": "r²SCAN's places in the smaller cell, in Å, of the atoms near the change, at the minimum and then at the saddle, where like atoms are paired by nearness. The saddle needn't lie beside the minimum, so the arrows needn't show a single hop, and an atom's periodic image may be nearer to the guest than the place that is shown. A star marks CCSD(T)'s region.", "unit_cell_ang": [[12.009, 0.0, 0.0], [0.0, 12.009, 0.0], [0.0, 0.0, 12.009]], "supercell_ang": [[-6.005, 6.005, 6.005], [6.005, -6.005, 6.005], [6.005, 6.005, -6.005]], "atoms": ["N* 0.00 0.00 0.00 → 0.05 -0.72 0.33", "O* -0.26 1.24 -0.81 → -0.20 1.13 -0.63", "O* 0.11 -1.89 1.40 → 0.29 -2.08 1.26", "Al* 1.04 -0.08 -1.44 → 0.97 -0.08 -1.24", "Al* -0.54 -0.05 1.76 → -0.59 0.13 1.82", "Y* -1.94 -0.08 -1.29 → -1.91 -0.09 -1.22", "Al* -0.51 -3.00 0.17 → -0.52 -3.11 0.10", "O* 2.23 -1.28 -0.84 → 2.27 -1.28 -0.84", "O* -2.35 -0.39 1.13 → -2.37 -0.33 1.16", "O* 1.27 0.37 2.37 → 1.25 0.42 2.38", "O* -0.11 -0.71 -2.65 → -0.12 -0.71 -2.57", "Y 2.44 -1.50 1.63 → 2.47 -1.49 1.61", "O -1.74 -2.44 -0.96 → -1.77 -2.50 -0.97", "O -1.10 1.78 1.97 → -1.12 1.84 2.00", "O 2.18 1.17 -1.99 → 2.15 1.16 -1.94", "Y -0.62 3.16 0.12 → -0.59 3.10 0.10", "O 1.86 2.63 0.45 → 1.89 2.64 0.46", "O -0.91 -0.63 3.50 → -0.89 -0.64 3.46"]}, "run_times": ["r²SCAN single point, in the DFT code, 2 runs (81 atoms): 8 s each on 16 vCPUs (AMD EPYC).", "HSE06 single point, in the DFT code, 2 runs (81 atoms): 20 s each on 16 vCPUs (AMD EPYC).", "RPA+ single point on r²SCAN's orbitals, in the DFT code, 2 runs (81 atoms): 509 to 600 s each on 32 vCPUs (AMD EPYC).", "RPA+ single point on HSE06's orbitals, in the DFT code, 2 runs (81 atoms): 661 to 706 s each on 32 vCPUs (AMD EPYC).", "CCSD(T) within RPA+ single point on HSE06's orbitals, in the DFT code, 2 runs (81 atoms): 2,033 to 2,486 s each on 32 vCPUs (AMD EPYC)."]}